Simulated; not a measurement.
{"formula": "GaZrSe", "space_group": "I4/mmm", "property": "plasma frequency and Fermi velocity", "method": {"name": "r²SCAN", "program": "The DFT code and BoltzTraP2 26.3.1", "known_error": "In our tests on 28 metals, its plasma frequencies missed the measured ones by 13% in the median and were mostly too high, most of all in the magnets Fe and FeSn, at 1.7 and 2.6 times the measured."}, "notes": ["BoltzTraP2 interpolated the bands from 456 irreducible k-points. The sums over the Fermi surface are at 300 K, without spin–orbit coupling. The plasma frequency is Drude's, unscreened. All electrons are taken to have one mean free path λ, which isn't calculated. Correlations that make electrons heavier are left out."], "caution": "The crystal's structure or ground state is in some doubt; see the notes after the results.", "structure": {"cell": {"a": 3.705, "c": 16.812}, "sites": [["Ga", "4c", 0, 0.5, 0], ["Zr", "4e", 0, 0, 0.1344], ["Se", "4e", 0, 0, 0.3093]], "relaxed_in": "r²SCAN", "starting_structure": "a calculated one from the Alexandria database"}, "values": {"plasma_frequency_eV": 4.52, "rms_fermi_velocity_1e5_m_per_s": 6.22, "resistivity_times_mean_free_path_1e-16_ohm_m2": 16.6, "lowest_plasma_frequency_eV": 2.39, "highest_plasma_frequency_eV": 5.28, "resistivity_times_mean_free_path_along_best_axis_1e-16_ohm_m2": 12.9, "resistivity_times_mean_free_path_along_worst_axis_1e-16_ohm_m2": 40.2}, "ground_state": {"method": "r²SCAN", "program": "dft", "energy_above_hull_meV_per_atom": 48, "magnetic_order": "none"}, "notes_on_the_results": {"notes": ["The plasma frequency is 5.28 eV in the ab plane and 2.39 along c, with a root mean square of 4.52. On their own k-mesh, these sums have 0.39 states per eV and atom at the Fermi level.", "The resistivity times λ is 12.9 × 10⁻¹⁶ Ω m² in the ab plane and 40.2 along c, with a harmonic mean of 16.6.", "The remaining notes are on the crystal's structure and ground state.", "Another structure of this formula, one from Alexandria in space group P4/nmm, lies 15 meV per atom below the crystal."]}, "run_times": {"this_property": ["r²SCAN single point with band energies, 2 runs (6 atoms, 512 k-points): 15 s (bands at 72 k-points) and 21 s (bands at 180 k-points) on 4 vCPUs (Intel Xeon).", "r²SCAN single point with band energies, 3 runs (6 atoms, 512 k-points): from 6 s to 8 s (both of those: bands at 320 k-points) on 16 vCPUs (AMD EPYC), summing to 22 s.", "BoltzTraP2, band interpolation and Boltzmann transport, 3 runs (6 atoms, 4 bands): from 6 s (72 irreducible k-points) to 12 s (456 irreducible k-points) on 4 vCPUs (AMD EPYC), summing to 24 s.", "Together these used 9.9 vCPU-minutes."]}}